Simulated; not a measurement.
{"formula": "MgZr2N", "space_group": "R-3m", "property": "surface energy and work function", "of": {"face": "(1 0 -1 4)", "termination": "Zr, with MgN at 0.31 Å beneath it as cut"}, "method": {"name": "r²SCAN on a slab", "program": "dft", "known_error": "In our r²SCAN tests, work functions were 0.2 eV too low on average and up to 0.7 (37 faces of 16 crystals), and five elements' mean surface energies within 21% of measurement; compounds' are untested."}, "notes": ["The surface stress is rough: in our test on one face of a metal, it went from 0.8 to 1.9 N/m with the mesh and the thickness.", "The cut breaks 21.2 Zr–Zr (3.10 to 3.29 Å), 7.1 Mg–Mg (3.29 Å), 7.1 Mg–Zr (3.24 Å) and 7.1 Zr–N (2.26 Å) bonds per nm², for the two new faces together.", "The slab is bare and stoichiometric. A learned potential (PET-OMat) chose its cut and starting positions, from which r²SCAN relaxed it. A reconstruction may have been missed, and no other thickness was tried."], "values": {"surface_energy_J_per_m2": 1.41, "work_function_eV": 3.69, "tensile_surface_stress_averaged_over_directions_N_per_m": 1.4, "outer_atoms_move_out_from_slab_middle_A": {"Zr": -0.18}}, "structure": {"cell": {"a": 3.291, "c": 23.087}, "sites": [["Mg", "3a", 0, 0, 0], ["Zr", "6c", 0, 0, 0.2197], ["N", "3b", 0, 0, 0.5]], "relaxed_in": "r²SCAN", "starting_structure": "a calculated one from the Alexandria database", "slab": {"atoms": 24, "thickness_A": 15.3, "surface_cell": {"a": 3.29, "b": 8.58, "gamma": 90.0}}}, "ground_state": {"method": "r²SCAN", "program": "dft", "energy_above_hull_meV_per_atom": 62, "magnetic_order": "none"}, "notes_on_the_results": {"notes": ["The remaining notes are on the crystal's structure and ground state.", "The crystal's relaxation began in space group C2/m with 4 atoms in the primitive cell, and ended within 0.03 Å of the higher symmetry of space group R-3m."]}, "run_times": {"this_property": ["The learned potential PET-OMat, first guess at the structure, which DFT may not use (4 atoms): 11 s on 4 vCPUs (AMD EPYC).", "The learned potential PET-OMat, screening and relaxations of candidate slabs, 3 runs (at most 112 atoms): from 24 s (1 face) to 2.1 min (13 faces) on 16 vCPUs (AMD EPYC), summing to 3.1 min.", "r²SCAN relaxation in a fixed cell (8 atoms, 121 k-points, cell with vacuum, 4 steps): 13 s on 4 vCPUs (AMD EPYC 9R45).", "r²SCAN relaxation in a fixed cell (24 atoms, 55 k-points, cell with vacuum, 5 steps): 57 s on 16 vCPUs (Intel Xeon).", "r²SCAN single point, 4 runs: from 22 s (8 atoms, 289 k-points, cell with vacuum) to 96 s (24 atoms, 119 k-points, cell with vacuum) on 4 vCPUs, summing to 4.0 min.", "r²SCAN relaxation in a fixed cell, 2 runs (cell with vacuum): 59 s (24 atoms, 55 k-points, 5 steps) and 70 s (48 atoms, 33 k-points, 7 steps) on 16 vCPUs (AMD EPYC).", "r²SCAN single point, 4 runs: from 16 s (4 atoms, 2,737 k-points) to 94 s (48 atoms, 68 k-points, cell with vacuum) on 16 vCPUs, summing to 3.5 min.", "Together these used 2.9 vCPU-hours.", "These runs were for 4 cuts of its faces together."]}}